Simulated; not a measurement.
{"property": "capture of carriers at a defect's level", "host": "monoclinic HfO₂", "formula": "HfO2", "space_group": "P2_1/c", "defect": "an interstitial N", "symbol": "N_i", "level": "(0/-1)", "series": ["Capture at the levels of N_i in monoclinic HfO₂", "Capture at the (0/-1) level of N_i in monoclinic HfO₂, alone and with a neighbouring defect", "Capture at the (0/-1) level of interstitials in monoclinic HfO₂", "Capture at the (0/-1) level of interstitial N, in several hosts"], "method": "Every value is calculated by DFT, and not measured, in our plane-wave PAW DFT code. Each is under its method's name: the screened hybrid HSE06; DD-r²SCAN, which is r²SCAN with a share of 1/ε∞ = 0.22 of unscreened exact exchange; the middle-range hybrid HISS; or plain r²SCAN, whose gap is too narrow. The cell has 144 sites, on r²SCAN's lattice, with one mean-value k-point and smooth cutoffs centred on 510 eV (HSE06 and HISS) and 540 eV (DD-r²SCAN and r²SCAN). Each charge's start came from a search of many sites, shapes and spins in r²SCAN and HSE06, on an earlier build. HSE06 relaxed those starts. To find two states that a downhill path joins, one charge's structure is then given the other charge and relaxed. Each method relaxed both states at those spins, and followed each along the line through the minima, with closed shells kept unpolarised. Lower electronic states were searched for at both minima's structures, and not at the other points. The points take a looser SCF tolerance than the default, which moved a test's energy by under 0.2 meV. Where the carrier leaves its orbital on the defect, the difference of the two curves is extended as a straight line. Levels have Kumagai and Oba's correction (Phys. Rev. B 89, 195205), and count from that method's own band edges. The ions beyond the cell are added, as a second vibration that a point charge displaces, to the relaxation energies, Huang–Rhys factors, light, barriers and cross-sections. Cross-sections follow Alkauskas, Yan and Van de Walle (Phys. Rev. B 90, 075202), on each method's anharmonic curves. All take HSE06's electron–phonon coupling with the bands within 26 meV of the edge, uncorrected for the cell's charge, and a point charge's Sommerfeld factor at HSE06's harmonic mean mass. That analysis is by our own code. There is no spin–orbit coupling, dispersion term, vibrational entropy or narrowing of the gap by vibrations.", "lab_check": {"result": "This kind missed most of the marks that were set before it was compared with measurements. Only its levels passed. The figures are HSE06's, mostly for Si, Ge and GaN, and no gate oxide or silicon nitride was checked.", "levels": "Passed in HSE06 and DD-r²SCAN, and missed in the other two. 55 of 57 were found, and missed by 0.13 eV on average (10% of the gap), and by up to 0.67. DD-r²SCAN's missed by 0.13, HISS's by 0.18 and r²SCAN's by 0.28. Differences within a host missed by 0.14 eV, which is 90% of their mean size, though those over 0.2 eV had the right sign in 93% of pairs. The only three in oxides (Ga₂O₃ and ZnO) were all about 0.4 eV too shallow (34 to 71% of their depth). HSE06's gaps of GaN and AlN are 8% too narrow, and the other hybrids' 5 to 16% too wide. Oxides' gaps may be further off.", "relaxation_energies": "Missed. 20 were too large by 0.17 eV on average (53% of the measured mean), as an offset and not a factor, and the other hybrids' were larger still. In GaN about 0.07 eV of that comes from how the measured ones are defined. Changes within a host were good to 28%, and those over 0.1 eV had the right sign in 96% of pairs. Ten phonon energies were 37% too low, largely as they leave out the ions beyond the cell.", "light": "Missed. All 16 energies were too low, by 0.45 eV on average (17%; DD-r²SCAN's missed by 12% and HISS's by 11%) and by up to 1.3 in ZnO, though changes over 0.2 eV within a host all had the right sign. Ten widths in GaN were within 11% on average, but their order was unreliable.", "cross_sections": "Missed badly. 30 of 44 got a value. The 16 that release under three times their relaxation energy were off by a median factor of 10, and by up to 10⁵. The other 14 were off by a median factor of about 6,000, and by up to 10¹⁰ or more, nearly all too low, as were all 7 at attractive centres.", "barriers": "Missed. The cross-sections' own had a value for only 11, which missed by 0.02 eV on average, or as much as their size. Of the 16 classical barriers on the curves, 8 were under 0.1 eV, and the rest were 0.12 to 2.3 eV. So a high barrier or a small cross-section here doesn't show that the real capture is slow."}, "known_error": "A random sample, of 69 levels of 25 defects, was repeated in HSE06 in a cell about twice as large, at one k-point. In gaps over 2 eV the levels moved by 0.3% of the gap on average, the relaxation energies by 1.5% of their mean and the barriers by 5% of theirs. In narrower gaps those were 1.3%, 7% and 27%, the last mostly in a few cases. Cross-sections typically moved under twofold, but at worst by over 10⁵ (in Ge). By the later, fuller set of those repeats, about one in nine distances between the minima, and one in seven Huang–Rhys factors, moved by 10% or more. Searching 26 crossings in all coordinates changed their barriers by about 20% of their mean, and lowered 5 by over 0.1 eV. In a small cell, VASP's HSE06 repeated 172 sums of the two relaxation energies to 0.3% of their mean in the wider gaps, and to 0.5% in the narrower. In one more it ended in another electronic state, and was 55% higher. A barrier that rests on an extended curve is rough. Searching 61 defects again, with three times the random moves, found a lower state at 7 of their 183 stable charges (4%).", "definitions": "Q is the mass-weighted distance along the straight line from the higher charge's minimum (x = 0) to the lower's (x = 1). A charge's relaxation energy is its energy at the other's structure above its own minimum. Its phonon energy is from the cell's curvature along Q about that minimum, and its Huang–Rhys factor counts the phonons in its relaxation. A barrier on the curves is the least classical energy at which the two states meet, with the carrier at its band's edge. Tunnelling or a crossing off the line can make a real activation energy far lower, and a repulsive centre's field adds to it. Marcus's is (released − λ)²/4λ, for the mean relaxation energy λ, where the two are within twofold. A capture is inverted if it releases more than the final charge's relaxation energy. Light's energies are vertical ones, between the level and that band's edge. They're given where they lie in the gap and both charges keep the carrier on the defect, and don't show that it glows. A width is at half height, for a Gaussian. It takes one vibration along the line for all those in the cell, and so is narrower than they would give wherever soft and stiff ones both take part. A cross-section is for direct capture by many phonons alone, into one final structure, and is the coefficient over √(3kT/m), with the density-of-states mass. It leaves out capture through excited or hydrogen-like states, other vibrations, Auger capture and light, so a real one can be far larger. The carrier is taken to be in its band, though many oxides trap holes by themselves. A host's atom between the sites, with an empty site beside it, has sometimes just swung aside by about 1 Å, with its bonds whole. A small v is a vacancy.", "notes_with_values_in_HSE06_unless_they_name_another_method": ["In this host HSE06 traps a hole with no defect, about 0.11 eV from its band's edge. So a defect binds one only by as much as its level is deeper than that."], "band_gap_eV": {"HSE06": 5.72, "DD-r²SCAN": 6.58, "HISS": 6.58, "r²SCAN": 4.59}, "level_above_valence_band_eV": {"HSE06": 2.59, "DD-r²SCAN": 3.11, "HISS": 3.23, "r²SCAN": 1.85}, "distance_between_the_minima_u½Å": {"HSE06": 3.91, "DD-r²SCAN": 4.01, "HISS": 4.02, "r²SCAN": 3.92}, "longest_move_of_an_atom_Å": {"HSE06": 0.37, "DD-r²SCAN": 0.4, "HISS": 0.4, "r²SCAN": 0.39}, "part_of_each_relaxation_energy_from_ions_beyond_the_cell_eV": 0.28, "states": [{"charge": 0, "net_spin_μB": 1, "structure_in_HSE06": "One N lies 0.86 Å from a 3-fold site of O, with 1 O at 1.38 Å and 3 Hf at 2.19 to 2.76 Å.", "relaxation_energy_eV": {"HSE06": 1.56, "DD-r²SCAN": 1.66, "HISS": 1.75, "r²SCAN": 1.37}, "phonon_energy_meV": {"HSE06": 25, "DD-r²SCAN": 26, "HISS": 26, "r²SCAN": 25}, "Huang_Rhys_factor": {"HSE06": 53.0, "DD-r²SCAN": 57.0, "HISS": 59.0, "r²SCAN": 48.0}}, {"charge": -1, "net_spin_μB": 0, "structure_in_HSE06": "One N lies 0.66 Å from a 3-fold site of O, with 1 O at 1.49 Å and 3 Hf at 2.10 to 2.21 Å.", "relaxation_energy_eV": {"HSE06": 1.76, "DD-r²SCAN": 1.82, "HISS": 1.88, "r²SCAN": 1.66}, "phonon_energy_meV": {"HSE06": 36, "DD-r²SCAN": 37, "HISS": 38, "r²SCAN": 36}, "Huang_Rhys_factor": {"HSE06": 44.0, "DD-r²SCAN": 45.0, "HISS": 46.0, "r²SCAN": 42.0}}], "electron_capture": {"reaction": "N_i(0) + e⁻ → N_i(-1)", "centre": "neutral", "energy_released_eV": {"HSE06": 3.13, "DD-r²SCAN": 3.47, "HISS": 3.34, "r²SCAN": 2.73}, "Marcus's_barrier_eV": {"HSE06": 0.33, "DD-r²SCAN": 0.43, "HISS": 0.32, "r²SCAN": 0.24}, "emitted_light_eV": {"HSE06": 1.37, "DD-r²SCAN": 1.65, "HISS": 1.46, "r²SCAN": 1.07}, "its_width_at_0_K_eV": {"HSE06": 0.54, "DD-r²SCAN": 0.53, "HISS": 0.54, "r²SCAN": 0.52}, "absorbed_light_that_frees_the_carrier_eV": {"HSE06": 4.69, "DD-r²SCAN": 5.13, "HISS": 5.09, "r²SCAN": 4.1}, "direct_multiphonon_cross_section_at_300_K_cm²": {"HSE06": 4.2e-19, "DD-r²SCAN": 3.8e-21, "HISS": 1.1e-19, "r²SCAN": 1.3e-17}, "its_range_among_the_hybrids_in_decades": 2.0, "in_HSE06": {"coupling_eV_per_u½Å": 0.018, "coupling_taken_at": "N_i(-1)", "Sommerfeld_factor_at_300_K": 1.0, "coefficient_at_300_K_cm³_per_s": 3.9e-12, "cross_section_cm²": {"150 K": 6.5e-20, "450 K": 2.2e-18}, "its_activation_energy_near_300_K_eV": 0.1}}, "hole_capture": {"reaction": "N_i(-1) + h⁺ → N_i(0)", "centre": "attractive", "energy_released_eV": {"HSE06": 2.59, "DD-r²SCAN": 3.11, "HISS": 3.23, "r²SCAN": 1.85}, "barrier_rests_on_an_extended_curve_in": "r²SCAN", "barrier_on_the_curves_eV": {"r²SCAN": 0.08}, "Marcus's_barrier_eV": {"HSE06": 0.13, "DD-r²SCAN": 0.27, "HISS": 0.28, "r²SCAN": 0.02}, "emitted_light_eV": {"HSE06": 1.03, "DD-r²SCAN": 1.45, "HISS": 1.48, "r²SCAN": 0.48}, "its_width_at_0_K_eV": {"HSE06": 0.54, "DD-r²SCAN": 0.55, "HISS": 0.58}, "absorbed_light_that_frees_the_carrier_eV": {"HSE06": 4.35, "DD-r²SCAN": 4.93, "HISS": 5.12, "r²SCAN": 3.51}, "doubts_on_the_cross_section": "With the coupling at N_i(-1) instead, HSE06 gives 4e-18 cm². An attractive centre often captures much faster through its hydrogen-like states. A value over 1.4e-14 cm² passes what s-wave scattering allows at 300 K, so it only shows that the capture is very fast.", "direct_multiphonon_cross_section_at_300_K_cm²": {"HSE06": 4.3e-16, "DD-r²SCAN": 2.4e-18, "HISS": 3.6e-18, "r²SCAN": 5.8e-14}, "its_range_among_the_hybrids_in_decades": 2.3, "in_HSE06": {"coupling_eV_per_u½Å": 0.02, "coupling_taken_at": "N_i(0)", "Sommerfeld_factor_at_300_K": 15.0, "coefficient_at_300_K_cm³_per_s": 2.9e-09, "cross_section_cm²": {"150 K": 3.2e-16, "450 K": 8e-16}, "its_activation_energy_near_300_K_eV": 0.03}}, "agreement_between_methods": {"the_level_lies": {"in the gap's lower half": "HSE06, DD-r²SCAN, HISS and r²SCAN"}, "the_lower_barrier_on_the_curves_is": {"the hole's": "HSE06, DD-r²SCAN and r²SCAN", "neither, within 0.05 eV or both too high": "HISS"}, "the_electron's_capture_is": {"inverted": "HSE06, DD-r²SCAN, HISS and r²SCAN"}, "the_hole's_capture_is": {"inverted": "HSE06, DD-r²SCAN, HISS and r²SCAN"}, "range_of_λ_among_the_hybrids_as_percent_of_its_mean": 9}, "atoms_in_HSE06": {"orbital_that_takes_the_carrier": "By Löwdin's projections at x = 0.5 and one k-point, which can make like atoms differ, it has 54% on N1 (mostly p), 17% on O1 (mostly p) and 7% on Hf3 (mostly d), and 1% on the half of the atoms that is furthest from the defect.", "bonds_and_near_distances_that_change_most_Å_from_0_to_-1": ["Hf3–N1 2.765 → 2.208", "Hf4–N1 2.920 → 3.213", "O1–Hf5 3.202 → 2.952", "O8–Hf3 2.180 → 2.331", "O1–Hf3 2.301 → 2.177", "Hf3–O7 2.076 → 2.195"], "columns": "atom | place at x = 0, in Å from the defect's middle | move to x = 1, in Å | moments at x = 0 and 1, in μB | Bader charges likewise", "nearest_atoms": ["N1 | 0.00 0.00 0.00 | 0.06 0.05 0.36 | 0.62 0.00 | -0.54 -0.96", "O1 | -0.54 -0.83 0.96 | -0.05 -0.23 0.15 | 0.20 0.00 | -0.86 -0.94", "Hf1 | -2.02 0.72 0.42 | 0.08 -0.06 0.00 | 0.02 0.00 | 2.73 2.71", "Hf2 | 0.96 -1.98 -0.09 | -0.05 0.06 0.03 | 0.01 0.00 | 2.73 2.72", "O2 | 0.24 -1.42 -2.05 | -0.04 0.06 0.06 | 0.05 0.00 | -1.34 -1.36", "O3 | -0.96 2.40 -0.21 | 0.04 -0.04 -0.02 | 0.00 0.00 | -1.35 -1.35", "O4 | 1.97 -0.86 1.64 | 0.11 -0.03 0.01 | 0.00 0.00 | -1.41 -1.41", "O5 | 1.52 1.80 1.43 | 0.08 0.08 0.01 | 0.03 0.00 | -1.40 -1.40", "Hf3 | 0.50 0.26 2.71 | -0.05 -0.03 -0.18 | 0.02 0.00 | 2.76 2.71", "Hf4 | 1.32 0.23 -2.60 | 0.00 0.00 0.01 | 0.00 0.00 | 2.78 2.77", "O6 | -0.74 -1.20 3.41 | -0.04 0.04 0.10 | 0.01 0.00 | -1.35 -1.35", "O7 | 1.12 1.72 4.05 | -0.01 -0.01 -0.03 | 0.00 0.00 | -1.40 -1.41", "Hf5 | -2.43 -2.33 3.07 | 0.03 0.02 0.01 | 0.00 0.00 | 2.77 2.77", "O8 | 1.60 -0.78 4.27 | 0.01 -0.03 -0.01 | 0.00 0.00 | -1.41 -1.41"]}, "curves_in_HSE06": {"columns": "x | Q in u½Å | the cell's energy in eV above its own minimum, of N_i(0) | of N_i(-1). Brackets mark a point that the curve leaves out, as one charge's electrons are changing their state there or before it, and a dash one that wasn't obtained.", "points": ["-1.44 | -5.61 | 2.606 | (5.811)", "-1.06 | -4.16 | 1.408 | (4.412)", "-0.71 | -2.76 | 0.608 | 3.290", "-0.34 | -1.34 | 0.141 | 2.310", "0.00 | 0.00 | 0.000 | 1.474", "0.25 | 0.98 | 0.074 | 0.926", "0.50 | 1.96 | 0.300 | 0.463", "0.75 | 2.93 | 0.692 | 0.131", "1.00 | 3.91 | 1.274 | 0.000", "1.27 | 4.95 | 2.140 | 0.200", "1.45 | 5.68 | (2.904) | 0.640", "1.64 | 6.40 | (3.852) | 1.449", "1.81 | 7.08 | – | 2.658"]}, "host_crystal": {"primitive_cell_Å": ["5.1136 0.0000 -0.0068", "0.0000 5.1816 0.0000", "-0.8647 0.0000 5.2237"], "supercell_matrix": [[-1, 2, -1], [1, 2, 1], [2, -1, -1]], "nearest_image_Å": 12.4, "means_over_directions_in_r²SCAN": {"optical_permittivity": 4.55, "static_permittivity": 17.6, "mean_longitudinal_optical_phonon_meV": 83}, "masses_of_one_band_and_valley_in_HSE06": {"electron": {"density_of_states": 1.6, "harmonic_mean": 1.3}, "hole": {"density_of_states": 3.1, "harmonic_mean": 2.7}}}, "run_times": ["HSE06 relaxation and search for lower electronic states in our DFT code, 3 runs (145 atoms): 28 to 39 s each on one H200.", "HSE06 in our DFT code: both charges' relaxations, the points of both curves, and the searches for lower electronic states (145 atoms): 260 s on one H200.", "HSE06 relaxation of the perfect supercell, and band edges in the primitive cell, in our DFT code (144 atoms): 19 s on one H200.", "HSE06 electron–phonon couplings with the band edges in our DFT code (145 atoms): 150 s on one H200.", "DD-r²SCAN in our DFT code: both charges' relaxations, the points of both curves, and the searches for lower electronic states (145 atoms): 305 s on one H200.", "DD-r²SCAN relaxation of the perfect supercell, and band edges in the primitive cell, in our DFT code (144 atoms): 17 s on one H200.", "HISS in our DFT code: both charges' relaxations, the points of both curves, and the searches for lower electronic states (145 atoms): 316 s on one H200.", "HISS relaxation of the perfect supercell, and band edges in the primitive cell, in our DFT code (144 atoms): 49 s on one H200.", "r²SCAN in our DFT code: both charges' relaxations, the points of both curves, and the searches for lower electronic states (145 atoms): 678 s on 32 vCPUs (AMD EPYC).", "r²SCAN relaxation of the perfect supercell, and band edges in the primitive cell, in our DFT code (144 atoms): 20 s on 32 vCPUs (AMD EPYC)."]}